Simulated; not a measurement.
{"formula": "Sr3Ga3TaSi2O14", "space_group": "P321", "property": "the electronic and static permittivities, Born charges and optical vibrations at Γ", "method": {"name": "the dielectric response, starting from the crystal as relaxed in r²SCAN0", "program": "our DFT code", "run_in": "r²SCAN0", "by_quantity": ["birefringence: r²SCAN0, of the electrons alone, at long wavelengths; in size", "refractive index: r²SCAN0, of the electrons alone, at long wavelengths"], "in_general": "Perturbation theory gives the electronic permittivity and, except in most magnets, the Born charges. Where it can't take the ground state's functional, another stands in. Harmonic vibrations give the ions' part. Against measurements, r²SCAN's electronic permittivity was typically 5% off (HSE06's 2%), at worst 31% high or 66% low, and the top frequency 3%. Across 120 crystals, r²SCAN's static permittivity was typically 4% off below 20, and 21% above. Our DFT code gives the electrons' response and force constants. A repeat uses VASP. Our own scripts take slopes where runs give only forces or Berry phases, impose symmetry and sum rules, find the modes, and apply Gonze and Lee's formulas.", "caveats": ["Our DFT code calculated the response to a field and the vibrations at Γ by perturbation theory in r²SCAN0, for the relaxed crystal. The force constants come from a coarser k-mesh than usual, and are corrected by the change that r²SCAN shows between the two. The field's k-mesh was a little too coarse. So the response is corrected by two thirds of the change that r²SCAN shows from that mesh to a converged one, since HSE06's electronic permittivity changed by about that share in our tests.", "Those differ slightly, which adds to the error of any difference between the runs, and can by itself fail a check."]}, "values": {"electronic_permittivity": 3.0, "static_permittivity": 12.6, "refractive_index": 1.732, "birefringence": 0.046, "lowest_optical_vibration_at_Γ_in_cm⁻¹": 65, "highest_vibration_at_Γ_without_the_longitudinal_shift_in_cm⁻¹": 1028, "highest_vibration_at_Γ_with_the_longitudinal_shift_in_cm⁻¹": 1066}, "structure": {"cell": {"a": 8.267, "c": 5.054}, "sites": [["Sr", "3e", 0.4281, 0, 0], ["Ga", "3f", 0.7455, 0, 0.5], ["Ta", "1a", 0, 0, 0], ["Si", "2d", "1/3", "2/3", 0.5359], ["O", "2d", "1/3", "2/3", 0.2219], ["O", "6g", 0.095, 0.2211, 0.2315], ["O", "6g", 0.1669, 0.6925, 0.6676]], "relaxed_in": "r²SCAN0", "starting_structure": "a measured one from the Crystallography Open Database"}, "notes_on_the_results": {"notes": ["Our DFT code calculated the response to a field and the vibrations at Γ by perturbation theory in r²SCAN0, for the relaxed crystal. The force constants come from a coarser k-mesh than usual, and are corrected by the change that r²SCAN shows between the two. The field's k-mesh was a little too coarse. So the response is corrected by two thirds of the change that r²SCAN shows from that mesh to a converged one, since HSE06's electronic permittivity changed by about that share in our tests. Uncorrected, its mean is 2.98.", "Electronic permittivity ε∞, with the ions held: 2.95 in the plane of a and b and 3.11 along c, with a mean of 3.00. Well below the gap and above the vibrations, the mean gives a refractive index of 1.732, and the birefringence is 0.046, with the higher index for a field along c.", "Born charges in e, as means over directions, with their range over an element's sites: Sr +2.50, Ga +2.96, Ta +5.93, Si +3.13, O −2.20 to −1.83.", "Static permittivity, with the ions free and the cell held: 10.8 in the plane of a and b and 16.1 along c, with a mean of 12.6. Of the 9.56 that the ions add to the mean, 1.91 comes from the vibration at 188 cm⁻¹ (kinetic energy 57% O, 23% Ga and 14% Sr) and 1.89 from that at 65 cm⁻¹ (70% O and 20% Sr). The polar vibrations' mean frequency, weighted by what each adds and taken over inverse squares, is 116 cm⁻¹.", "Optical vibrations at Γ, without the longitudinal shift, run from 65 to 1028 cm⁻¹, and number 66. The lowest one's kinetic energy is 70% O and 20% Sr, and the highest one's 58% O and 42% Si. With the field that a long polar wave brings, the highest frequency in any direction is 1066 cm⁻¹."]}, "run_times": {"this_calculation": ["Our DFT code, r²SCAN0 DFPT Γ-point phonons with their ground state (23 atoms, 16 k-points): 19 min on 16 vCPUs (AMD EPYC).", "Our DFT code, r²SCAN DFPT Γ-point phonons with their ground state, 2 runs (23 atoms): 20 s (16 k-points) and 36 s (36 k-points) on 16 vCPUs (AMD EPYC).", "Our DFT code, r²SCAN0 single point (23 atoms, 9 k-points): 30 s on 16 vCPUs (AMD EPYC).", "Our DFT code, r²SCAN0 DFPT permittivity and Born charges with their ground state (23 atoms, 9 k-points): 2.0 min on 16 vCPUs (AMD EPYC).", "Our DFT code, r²SCAN DFPT permittivity and Born charges with their ground state (23 atoms, 9 k-points): 55 s on 4 vCPUs (AMD EPYC).", "Our DFT code, r²SCAN DFPT permittivity and Born charges with their ground state (23 atoms, 36 k-points, 36-point k-mesh for the density and further k-points of its own for the field's response): 13 s on 16 vCPUs (AMD EPYC).", "Together these used 6.0 vCPU-hours."]}}